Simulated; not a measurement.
{"formula": "Ag2CdSiTe2Se2", "space_group": "C2", "property": "point defect", "of": {"defect": "Ag vacancy"}, "method": {"name": "r²SCAN+rVV10 supercell at one k-point, searched from several starting structures in PBEsol, corrected for its size, and set against HSE06's band edges", "program": "VASP 6.6.1, with our DFT code for the band edges and the permittivity, and pydefect 0.10.1 for the correction"}, "notes": ["Charges from +1 to −1 were calculated, in a supercell of 48 atoms whose images lie 11.4 Å apart. There, at one mean-value k-point, away from Γ, VASP relaxed six defect structures with PBEsol, and then, with r²SCAN+rVV10, the best at each charge that the defect held. A relaxation stops, often at its first step in the second functional, once it is predicted to gain under 4 meV more in the first or 8 meV in the second, and that gain is counted. One that runs out of steps may have up to 50 meV left. The size correction (after Kumagai and Oba) uses a static permittivity of 10.2 to 11.5 by axis.", "The remaining notes are on the crystal's structure and ground state.", "r²SCAN+rVV10 puts Cu's and Ag's filled d levels too high, so such a compound's gap is typically 0.6 to 1.1 eV too narrow, and can close.", "With spin–orbit coupling a gap in r²SCAN+rVV10 is usually too narrow, so it needn't be nearer the real one than the gap without."], "caution": "Some of these results are doubtful; see the notes after them.", "structure": {"cell": {"a": 13.541, "b": 6.044, "c": 6.004, "beta": 114.75}, "sites": [["Ag", "4c", 0.2487, 0, 0.2842], ["Cd", "2a", 0, 0.533, 0], ["Si", "2b", 0, 0.051, 0.5], ["Te", "4c", 0.1277, 0.8039, 0.8387], ["Se", "4c", 0.1102, 0.253, 0.3738]], "relaxed_in": "r²SCAN+rVV10", "starting_structure": "a calculated one from the Open Quantum Materials Database"}, "values": {"host_band_gap_eV": 1.33, "stable_charges": [0, -1], "transition_levels": [{"charges": "0/-1", "above_valence_band_eV": 0.07, "below_conduction_band_eV": 1.26, "kind": "shallow acceptor"}], "formation_energy_with_fermi_level_at_valence_band_top_eV": {"0": 0.57, "-1": 0.64}, "formation_energy_with_fermi_level_in_mid_gap_eV": -0.03, "growth_for_these_energies": {"favours_the_defect": "most", "chemical_potentials_from_elements_at_0_K_eV": {"Ag": -0.12}, "in_equilibrium_with": ["the phases into which the crystal would decompose, in its place", "elemental Te", "solid Ag₂Te from the Materials Project"]}, "opposite_growth": {"chemical_potentials_from_elements_at_0_K_eV": {"Ag": 0.0}, "in_equilibrium_with": ["the phases into which the crystal would decompose, in its place", "elemental Ag"], "adds_to_formation_energy_eV": 0.12}}, "ground_state": {"method": "r²SCAN+rVV10", "program": "our DFT code", "energy_above_hull_meV_per_atom": 60, "magnetic_order": "none"}, "notes_on_the_results": {"notes": ["Aligned by the mean electrostatic potential, HSE06's valence-band top lies 0.34 eV below r²SCAN+rVV10's, and its conduction-band bottom 0.20 eV above r²SCAN+rVV10's, whose gap is 0.79 eV with the supercell's settings. These values leave out spin–orbit coupling, which narrows the ground state's gap by 0.11 eV. Unless it is said below, a deep level stays put while those edges move, so its depth changes by that edge's shift.", "The level (0/−1) is shallow: no deeper state of its hole was found by a search that began in PBEsol, and a hydrogen-like model with a calculated band mass of 0.61 free-electron masses binds it by roughly 0.069 eV.", "At a charge of −1, its 2 nearest Se (at first 2.61 to 2.64 Å away) move about 0.2 Å inwards, and its 2 nearest Te (at first 2.75 to 2.78 Å away) move about 0.25 Å inwards.", "These energies put the crystal 60 meV per atom above its competing phases of other formulas, so it is taken as level with them, which narrows the chemical potentials' range or fixes them.", "With the Fermi level less than 0.69 eV below the conduction-band bottom its energy is below zero, so it would form until it had pushed the Fermi level back. No growth is in equilibrium with so unstable a crystal. Its own atoms' chemical potentials are on average 0.06 eV higher than those that are used, and one element's may be many times that, which would shift the formation energies, but not the levels."], "on_the_method": {"known_error": "This sort of defect wasn't checked systematically, but donors' levels deeper than 0.1 eV were 0.4 eV from measured ones on average, and anion vacancies' 0.6 eV; formation energies were 0.5 eV off for Schottky and Frenkel pairs, nearly all in halides, and a like calculation of neutral oxygen vacancies was 0.8 eV off."}}, "run_times": {"this_property": ["Our DFT code, r²SCAN single point, 2 runs (8 atoms): 10 s (48 k-points) and 22 s (200 k-points) on 4 vCPUs.", "Our DFT code, r²SCAN single point with band energies, 3 runs (8 atoms, 96 k-points): from 16 s (bands at 17 k-points) to 44 s (bands at 180 k-points) on 4 vCPUs, summing to 96 s.", "Our DFT code, HSE06 single point with band energies (8 atoms, 75 k-points, bands at 2 k-points): 2.4 min on 16 vCPUs (AMD EPYC).", "Our DFT code, HSE06 single point (8 atoms, 75 k-points): 1.8 min on 16 vCPUs (AMD EPYC).", "Our DFT code, r²SCAN single point with band energies (8 atoms, 100 k-points, bands at 4 k-points): 16 s on 4 vCPUs (AMD EPYC).", "Our DFT code, r²SCAN DFPT Γ-point phonons, permittivity and Born charges with their ground state (8 atoms, 96 k-points, 648-point k-mesh for the density and further k-points of its own for the field's response): 3.2 min on 16 vCPUs (AMD EPYC).", "pydefect, finite-size charge corrections, 5 runs: 2 s each on 4 vCPUs, summing to 10 s.", "Its runs, timed or not, include those on the perfect crystal, and any on an element, but not those behind its hull of competing phases."]}}